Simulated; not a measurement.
{"formula": "C12H8F2N2O2", "space_group": "P-1", "property": "effective masses", "method": {"name": "r²SCAN+rVV10 without spin–orbit coupling or phonons, as the bare bands' conductivity masses, averaged over each edge's carriers at 300 K", "program": "The DFT code and BoltzTraP2 26.3.1"}, "notes": ["A carrier's mass is the harmonic mean over directions.", "The distance to the next band is the least at one k-point, among the states within 0.1 eV of the edge.", "Values are capped at 50 mₑ. A heavier mass is only rough, and the interpolation's noise can make it far too light.", "Coordinates of k are in the reciprocal axes of the conventional cell.", "The remaining notes are on the crystal's structure and ground state.", "In a crystal of molecules, the gap in r²SCAN+rVV10 was typically 35 to 45% narrower than by G₀W₀ in our tests."], "structure": {"cell": {"a": 4.199, "b": 9.289, "c": 13.36, "alpha": 105.95, "beta": 88.82, "gamma": 96.74}, "sites": [["C", "2i", 0.0483, 0.427, 0.195], ["C", "2i", 0.0489, 0.8364, 0.892], ["C", "2i", 0.1042, 0.2792, 0.1889], ["C", "2i", 0.1502, 0.5415, 0.8753], ["C", "2i", 0.2238, 0.6927, 0.5705], ["C", "2i", 0.2427, 0.8021, 0.9632], ["C", "2i", 0.2965, 0.6549, 0.9564], ["C", "2i", 0.3031, 0.97, 0.6071], ["C", "2i", 0.3684, 0.8838, 0.2509], ["C", "2i", 0.378, 0.84, 0.6297], ["C", "2i", 0.4041, 0.1412, 0.2857], ["C", "2i", 0.4327, 0.1108, 0.666], ["H", "2i", 0.014, 0.9514, 0.8974], ["H", "2i", 0.0862, 0.4101, 0.5348], ["H", "2i", 0.1391, 0.9574, 0.5432], ["H", "2i", 0.2667, 0.7763, 0.2004], ["H", "2i", 0.3564, 0.8926, 0.026], ["H", "2i", 0.376, 0.2131, 0.6501], ["H", "2i", 0.4171, 0.3639, 0.3122], ["H", "2i", 0.4539, 0.6287, 0.0104], ["O", "2i", 0.0167, 0.6954, 0.4985], ["O", "2i", 0.2782, 0.5724, 0.5872], ["N", "2i", 0.2872, 0.0048, 0.2271], ["N", "2i", 0.3094, 0.2656, 0.2649], ["F", "2i", 0.1933, 0.5414, 0.2716], ["F", "2i", 0.2008, 0.3968, 0.8618]], "relaxed_in": "r²SCAN+rVV10", "starting_structure": "a measured one from the Crystallography Open Database"}, "values": {"electron_mass_mₑ": 7.6, "electron_masses_by_direction_mₑ": {"at 5° from [110]": 2.9, "at 14° from a": 22, "at 3° from the normal to the ab plane": "over 50"}, "electron_density_of_states_mass_mₑ": 9.8, "effective_density_of_conduction_states_at_300_K_per_cm3": 7.7e+20, "conduction_bottom_at": "near k = (0.37, 0.06, −0.32)", "distance_to_the_next_conduction_band_eV": 0.06, "hole_mass_mₑ": 3.2, "hole_masses_by_direction_mₑ": {"at 2° from a": 1.1, "at 15° from c": 19, "at 15° from the normal to the ac plane": "over 50"}, "hole_density_of_states_mass_mₑ": 5.3, "effective_density_of_valence_states_at_300_K_per_cm3": 3.1e+20, "valence_top_at": "zone-boundary point k = (0.5, −0.5, 0.5)", "distance_to_the_next_valence_band_eV": 0.0}, "ground_state": {"method": "r²SCAN+rVV10", "program": "dft", "energy_above_hull_meV_per_atom": 281, "magnetic_order": "none"}, "notes_on_the_results": {"notes": ["Electrons, whose edge lies at a point near k = (0.37, 0.06, −0.32): 2.93 mₑ at 5° from [110], 22.1 at 14° from a and 180 at 3° from the normal to the ab plane, with a harmonic mean of 7.64. Their density-of-states mass, with all bands and valleys, is 9.79 mₑ. At the edge's own wavevector, the next band lies 0.35 eV higher. Among the states within 0.1 eV of the edge, that vertical distance falls to about 0.06 eV.", "Holes, whose edge lies at the zone-boundary point k = (0.5, −0.5, 0.5): 1.15 mₑ at 2° from a, 18.8 at 15° from c and 160 at 15° from the normal to the ac plane, with a harmonic mean of 3.23. Their density-of-states mass, with all bands and valleys, is 5.33 mₑ. At the edge's own wavevector, the next band lies 0.06 eV lower. Among the states within 0.1 eV of the edge, that vertical distance falls to zero.", "The remaining notes are on the crystal's structure and ground state.", "Its volume ends 5% smaller than in the measured structure from which it began. The calculation leaves out thermal and zero-point expansion."], "on_the_method": {"known_error": "We have no test on crystals of molecules or on bands as narrow as its electrons' and holes', whose masses depend strongly on the functional, and whose real carriers often hop as small polarons."}}, "run_times": {"this_property": ["r²SCAN+rVV10 single point with band energies, 6 runs (52 atoms, 24 k-points): from 8 s (bands at 1 k-point) to 54 s (bands at 267 k-points) on 16 vCPUs (AMD EPYC), summing to 3.6 min.", "BoltzTraP2, band interpolation and Boltzmann transport (52 atoms, 4 bands, 588 irreducible k-points): 6 s on 4 vCPUs (AMD EPYC).", "Together these used 59 vCPU-minutes."]}}